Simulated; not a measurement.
{"formula": "Pb", "space_group": "Fm-3m", "property": "the elastic constants, and the bulk, shear and Young's moduli, in a hybrid", "method": {"name": "small strains in a hybrid, starting from the crystal as relaxed in r²SCAN0", "program": "dft", "run_in": "r²SCAN0", "as_run": ["There are no reliable elastic constants in r²SCAN0. The stiffness against some strain depends too strongly on the k-mesh. With 2,000 k-points on the coarse mesh in place of 1,331, some strain costs next to nothing, or lowers the energy."], "in_general": "The crystal is strained slightly along each independent direction, in the hybrid that relaxed it and its own magnetic order. Each cell's atoms are relaxed on a coarse k-mesh, and r²SCAN's change of stress on a fine one corrects for that, except in a magnetic or correlated insulator, or where a strain nearly closes r²SCAN's gap. The moduli are Hill's means at 0 K. The DFT code relaxes the crystal and each strained cell's atoms, and gives the stresses. Our own scripts combine them and fit the constants.", "caveats": ["Those differ slightly, which adds to the error of any difference between the runs, and can by itself fail a check."]}, "caution": "Some of these results are doubtful; see the notes after them.", "values": {"bulk_modulus_in_GPa": null, "shear_modulus_in_GPa": null, "Young's_modulus_in_GPa": null}, "structure": {"cell": {"a": 4.963}, "sites": [["Pb", "4a", 0, 0, 0]], "relaxed_in": "r²SCAN0", "starting_structure": "a measured one from the Crystallography Open Database"}, "notes_on_the_results": {"notes": ["There are no reliable elastic constants in r²SCAN0. The stiffness against some strain depends too strongly on the k-mesh. With 2,000 k-points on the coarse mesh in place of 1,331, some strain costs next to nothing, or lowers the energy.", "A linear fit to the stresses all the same gives, in GPa, C₁₁ = 60.2, C₁₂ = 40.6, C₄₄ = 23.3 (atoms relaxed under strains of about 2%). Hill's mean of those gives a bulk modulus of 47.1 GPa and a shear modulus of 16.4 GPa. These numbers may be far off, and don't count as results."]}, "run_times": {"this_calculation": ["r²SCAN relaxation in a fixed cell for the elastic constants (1 atom, 23×23×23 k-mesh, 1 step): 5 s on 4 vCPUs (AMD EPYC).", "r²SCAN relaxation in a fixed cell for the elastic constants, 2 runs (1 atom, 23×23×23 k-mesh, 1 step): 7 s each on 16 vCPUs (AMD EPYC).", "r²SCAN0 relaxation in a fixed cell for the elastic constants, 2 runs (1 atom, 11×11×11 k-mesh, 1 step): 41 to 72 s each on 16 vCPUs (AMD EPYC).", "r²SCAN single point for the elastic constants, 4 runs (1 atom): from 5 s (11×11×11 k-mesh) to 5 s (2,000 k-points) on 4 vCPUs (AMD EPYC), summing to 20 s.", "r²SCAN single point for the elastic constants, 2 runs (1 atom, 23×23×23 k-mesh): 11 s each on 4 vCPUs (AMD EPYC).", "r²SCAN0 single point for the elastic constants, 2 runs (1 atom, 2,000 k-points): 36 to 38 s each on 16 vCPUs (AMD EPYC).", "Together these used 57 vCPU-minutes."]}}